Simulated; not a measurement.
{"formula": "Sr2BiFeO5", "space_group": "Cmc2_1", "property": "magnetic ground state among collinear orders", "method": {"name": "r²SCAN+U (U = 2.5 eV on Fe)", "program": "dft", "known_error": "On oxides and halides with a U in our tests, it told rightly whether a magnet has a net moment or is an antiferromagnet in 158 of 184, missed measured ordered moments by 0.3 μB on average, and gave an order to 10 of 11 that really have none. Its competing phases and elements may have used any of our builds. Put on one zero, their energies agreed within 0.13 meV per atom in nine of ten, but about one magnetic run in fifty ended in another state."}, "notes": ["The moments are spins alone, and a site's is that within a sphere whose radius is about 0.4 of its atom's shortest bond.", "A label such as O3 counts that element's sites, in the structure's order.", "The values with spin–orbit coupling rest on a further run, with no atom moved and the spins started along c. All the others leave it out.", "In our tests on oxides, the gap in r²SCAN with a U missed measured ones by 0.5 eV on average, and was about as often too wide as too narrow."], "caution": "Some of these results are doubtful; see the notes after them.", "structure": {"cell": {"a": 3.505, "b": 13.879, "c": 11.608}, "sites": [["Sr", "4a", 0, 0.0863, 0], ["Sr", "4a", 0, 0.1598, 0.3062], ["Bi", "4a", 0, 0.1955, 0.5839], ["Fe", "4a", 0, 0.4617, 0.243], ["O", "4a", 0, 0.0051, 0.6862], ["O", "4a", 0, 0.2621, 0.9541], ["O", "4a", 0, 0.3266, 0.2209], ["O", "4a", 0, 0.3377, 0.6413], ["O", "4a", 0, 0.4918, 0.8919]], "relaxed_in": "r²SCAN+U (U = 2.5 eV on Fe)", "starting_structure": "a calculated one from the Alexandria database"}, "values": {"magnetic_order": "antiferromagnetic", "kind_of_order_is_decided_in_this_method": true, "net_moment_μB_per_formula_unit": 0.0, "site_moments_μB": {"Fe": [3.67, -3.67], "O3": [0.17, -0.17], "O5": [0.22, -0.22]}, "with_spin_orbit": {"sizes_of_spin_moments_μB": {"Fe": 3.67, "O": {"from": 0.0, "to": 0.22}}}, "without_it_on_the_same_k_points": {"sizes_of_spin_moments_μB": {"Fe": 3.67, "O": {"from": 0.0, "to": 0.22}}}, "list_of_orders": [{"order": "the ground state's order (spins opposed in all of the Fe–Fe pairs at 3.51 Å, all at 5.90 Å and half at 7.18 Å)", "energy_meV_per_magnetic_atom": -99}, {"order": "spins opposed in all of the Fe–Fe pairs at 3.51 Å, half at 5.90 Å and half at 7.18 Å", "energy_meV_per_magnetic_atom": -98}, {"order": "spins opposed in all of the Fe–Fe pairs at 3.51 Å, none at 5.90 Å and half at 7.18 Å", "energy_meV_per_magnetic_atom": -98}, {"order": "spins opposed in half of the Fe–Fe pairs at 3.51 Å, all at 5.90 Å and 3/4 at 7.18 Å", "energy_meV_per_magnetic_atom": -51}, {"order": "parallel spins", "energy_meV_per_magnetic_atom": 0}]}, "ground_state": {"method": "r²SCAN+U", "program": "dft", "energy_above_hull_meV_per_atom": 78}, "notes_on_the_results": {"notes": ["By their coarse meshes of k-points, the list's energies can be several meV off.", "Spins are opposed in all of the Fe–Fe pairs at 3.51 Å. The spins form alternating (112) layers, 2.9 Å apart.", "This is the lowest state found from 11 collinear starts. The list's distances and energies, per Fe, are from rougher runs with fewer k-points, on the structure relaxed from parallel spins. With the two compared states relaxed and with the full k-points, this state lies 104 meV per Fe below parallel spins. The list leaves out further states, from −1.2 up."]}}